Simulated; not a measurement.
{"formula": "Sc3AlC", "space_group": "Pm-3m", "property": "Seebeck coefficient against doping and temperature", "of": {"carriers": "electrons"}, "method": {"name": "Boltzmann equation at a constant relaxation time, on r²SCAN's bands with spin–orbit coupling", "program": "The DFT code and BoltzTraP2 26.3.1", "known_error": "In our tests on six undoped semimetals at 300 K, it had the wrong sign in four, and missed the measured coefficients by 9 to 177 μV/K. In later tests with the DFT code on ScAs and WSi₂, whose bands overlap by over 1 eV, it had the right signs, and missed their small coefficients by up to 7 μV/K. Our only test on a doped crystal whose bands overlap by over 0.1 eV in r²SCAN was Cu₃SbSe₄, which is really a semiconductor, and there it missed measured coefficients by up to 340 μV/K."}, "notes": ["BoltzTraP2 interpolated the bands from 157 k-points that symmetry leaves distinct, and misses further points near the edges by about 1 meV.", "Each mass is that of one parabolic band with as many electrons and the same conductivity or Seebeck coefficient. Those are of the electrons alone, and count the undoped crystal's own among them.", "While one sign of carrier conducts, the coefficient depends on how the relaxation time changes with energy, and not on its length. The second set of values has scattering in proportion to the density of states, which in doped crystals missed measurements by more, nearly always falling short, and sometimes had the wrong sign. Among undoped semimetals it had the measured sign in CoSi, NbP, NbAs, TaAs and ScAs, but on r²SCAN's bands not in Fe₂VAl.", "Doping only moves the Fermi level in the static crystal's bands, which is crude at 10²¹ per cm³. Phonon drag and polarons are left out, and whether the crystal can be so doped or so heated isn't calculated."], "caution": "Some of these results are doubtful; see the notes after them.", "values": {"net_doping_per_cm3": [1e+18, 1e+19, 1e+20, 1e+21], "seebeck_coefficient_microvolt_per_K": {"300 K": [-33, -34, -41, -34], "600 K": [-31, -33, -43, -64], "900 K": [-22, -24, -33, -79]}, "seebeck_coefficient_with_scattering_by_density_of_states_microvolt_per_K": {"300 K": [10, 9, 5, -17], "600 K": [0, -1, -3, -25], "900 K": [-14, -14, -15, -28]}, "conductivity_over_relaxation_time_1e18_per_ohm_m_s": {"300 K": [16, 16, 17, 34], "600 K": [19, 19, 20, 34], "900 K": [24, 24, 25, 36]}, "undoped_seebeck_coefficient_microvolt_per_K": {"300 K": -33, "600 K": -31, "900 K": -22}, "undoped_seebeck_coefficient_with_scattering_by_density_of_states_microvolt_per_K": {"300 K": 10, "600 K": 0, "900 K": -14}, "undoped_conductivity_over_relaxation_time_1e18_per_ohm_m_s": {"300 K": 16, "600 K": 19, "900 K": 24}, "undoped_carriers_of_each_sign_per_cm3": {"300 K": 1.5e+20, "600 K": 2.3e+20, "900 K": 3.7e+20}, "fermi_level_above_the_conduction_band_bottom_eV": {"300 K": [0.11, 0.12, 0.13, 0.26], "600 K": [0.1, 0.11, 0.12, 0.25], "900 K": [0.1, 0.11, 0.12, 0.24]}, "conductivity_mass_in_electron_masses": {"300 K": [0.41, 0.42, 0.46, 0.84], "600 K": [0.58, 0.58, 0.61, 0.87], "900 K": [0.75, 0.75, 0.76, 0.94]}, "seebeck_mass_in_electron_masses": {"300 K": [1.1, 1.1, 1.1, 1.2], "600 K": [1.2, 1.2, 1.2, 1.4], "900 K": [1.3, 1.3, 1.3, 1.4]}, "highest_power_factor_over_relaxation_time_1e10_W_per_m_K2_s": {"300 K": 4.0, "600 K": 14, "900 K": 22}, "doping_at_that_power_factor_per_cm3": {"300 K": 1e+21, "600 K": 1e+21, "900 K": 1e+21}, "seebeck_coefficient_at_that_power_factor_microvolt_per_K": {"300 K": -34, "600 K": -64, "900 K": -79}, "overlap_of_these_bands_eV": 0.22}, "structure": {"cell": {"a": 4.502}, "sites": [["Sc", "3c", 0, 0.5, 0.5], ["Al", "1a", 0, 0, 0], ["C", "1b", 0.5, 0.5, 0.5]], "relaxed_in": "r²SCAN", "starting_structure": "a calculated one from the Materials Project"}, "ground_state": {"method": "r²SCAN", "program": "dft", "energy_above_hull_meV_per_atom": 0, "magnetic_order": "none"}, "notes_on_the_results": {"notes": ["The undoped crystal's own electrons and holes change the coefficient by 10 μV/K or more up to 10²⁰ per cm³ at 300 K, up to 10²¹ at 600 K and up to 10²¹ at 900 K, and the second set's often at heavier doping and lower temperature too. Those values hang on the overlap, and on giving electrons and holes the same relaxation time. r²SCAN can close a real gap. HSE06 gives these bands no gap.", "The bands have an overlap of 0.22 eV, against an overlap of 0.23 eV without spin–orbit coupling. A narrow gap or an overlap can change much with the method, and these results with it.", "Within 0.3 eV of their bottom, the conduction bands have minima at a point near k = (0.21, 0, 0) (6 valleys). Here k is in the reciprocal axes of the conventional cell. Valleys with a barrier of under 15 meV between them count as one.", "If the real crystal has a gap, even HSE06 may leave it too narrow or closed, since the structure was relaxed without one, which can move the bonds that set it.", "The undoped values hang on the overlap, and the coefficient above all on the assumption that electrons and holes have the same relaxation time. At 300 K the two sets disagree even in its sign, so the bands alone don't settle it.", "The highest power factor is sought among the dopings of 10¹⁷ to 10²¹ per cm³ that give the coefficient the carriers' own sign, and leave the Fermi level within 0.5 eV of the overlap. At 300, 600 and 900 K it is still rising at one of those limits. At 300, 600 and 900 K its coefficient is under 100 μV/K in size, so the carriers' own conduction of heat would leave a poor thermoelectric."]}, "run_times": {"this_property": ["r²SCAN+SOC single point with band energies, 2 runs (5 atoms, 9×9×9 k-mesh): 11 s (bands at 25 k-points) and 18 s (bands at 28 k-points) on 4 vCPUs (AMD EPYC).", "r²SCAN+SOC single point with band energies, 2 runs (5 atoms, 9×9×9 k-mesh): 8 s (bands at 61 k-points) and 9 s (bands at 67 k-points) on 16 vCPUs (AMD EPYC).", "BoltzTraP2, band interpolation and Boltzmann transport (5 atoms, 8 bands, 157 irreducible k-points): 18 s on 4 vCPUs (AMD EPYC).", "BoltzTraP2, band interpolation and search for valleys (5 atoms, 8 bands, 157 irreducible k-points): 14 s on 4 vCPUs (AMD EPYC).", "Together these used 8.6 vCPU-minutes."]}}